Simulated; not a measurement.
{"formula": "W5Si3", "space_group": "I4/mcm", "property": "dilute substitutional solute", "of": {"solute": "As"}, "method": {"name": "r²SCAN supercell, relaxed in a fixed cell and corrected for its strain", "program": "dft", "known_error": "In pure non-magnetic metals, plain r²SCAN missed 22 measured heats of solution by 0.13 eV on average and up to 0.5, 32 changes of volume by 0.6 Å³ and up to 3.8, with transition metals' the worst, and 18 bindings with a vacancy by 0.07 eV and up to 0.2, and all three heats at saturation were 0.3 to 0.7 eV too high; no compound was checked."}, "notes": ["One atom of As took the place of one of Si or W in a supercell of 48 atoms that repeats every 9.6 Å, and the atoms were relaxed in the fixed cell. Each of four unlike sites was calculated.", "No site between the atoms was calculated. Each relaxation kept its starting symmetry, so a lower form with less would have been missed. Zero-point motion and the entropy of vibrations are left out.", "An element's sites are numbered in the order in which the structure lists them.", "The values leave out spin–orbit coupling."], "structure": {"cell": {"a": 9.618, "c": 4.941}, "sites": [["W", "4b", 0, 0.5, 0.25], ["W", "16k", 0.0755, 0.2236, 0], ["Si", "4a", 0, 0, 0.25], ["Si", "8h", 0.1678, 0.6678, 0]], "relaxed_in": "r²SCAN", "starting_structure": "a calculated one from the Materials Project"}, "values": {"replaces": "Si", "site": ["Si", "8h", 0.1678, 0.6678, 0], "heat_of_solution_from_its_element_eV": 1.08, "chemical_potential_of_the_replaced_atom_for_that_heat_from_its_element_eV": -0.47, "heat_of_solution_at_saturation_eV": 1.25, "change_of_volume_Å3_per_solute_atom": 1.9}, "ground_state": {"method": "r²SCAN", "program": "dft", "energy_above_hull_meV_per_atom": 20, "magnetic_order": "none"}, "notes_on_the_results": {"notes": ["Its heat of solution on Si2 is 1.08 eV, counted from black As (space group Cmce, not its usual form). That is for the growth of the host that favours the solute most, with a chemical potential, counted from the element at 0 K, of −0.47 eV for Si, in equilibrium with solid W₂Si from OQMD. It would be 1.52 eV on Si1, 2.19 eV on W2 and 2.47 eV on W1, in the growth that favours each. At saturation the heat on Si2 is 1.25 eV, with chemical potentials, counted from the elements at 0 K, of −0.16 eV for As and −0.47 eV for Si, in equilibrium with solid W₂Si from OQMD and solid W₂As₃ from the Materials Project. That heat depends on how stable solid W₂Si really is, for which only a predicted structure was used. The higher that is, the less dissolves. The host lies 20 meV per atom above its competing phases, which set the chemical potentials. Its own atoms' are on average that much higher, and one element's may be several times that, which would shift the heats.", "Relaxing moves the nearest atoms: 10 W by 0.03 Å outwards on average. By the cell's stress and the host's bulk modulus, each atom of As would swell the crystal by 1.9 Å³, or 14% of a mean atom's volume. No moment was put on the solute."]}, "run_times": {"this_property": ["Choice of a supercell: 3 s on 16 vCPUs (AMD EPYC).", "r²SCAN single point, 11 runs: from 33 s (48 atoms, 3×3×3 k-mesh, spin-polarised) to 2.6 min (48 atoms, 200 k-points) on 16 vCPUs (AMD EPYC), summing to 13 min.", "r²SCAN relaxation in a fixed cell, 8 runs (48 atoms, 3×3×3 k-mesh): from 20 s (4 steps) to 58 s (6 steps) on 16 vCPUs (AMD EPYC), summing to 4.3 min.", "Together these used 4.6 vCPU-hours.", "Its runs, timed or not, include those on the perfect crystal, but not any shared ones behind its elements' energies and its competing phases."]}}